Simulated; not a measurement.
{"formula": "Na2GeTeS4", "space_group": "I-4", "property": "spin–orbit splittings at the band edges", "method": {"name": "r²SCAN with spin–orbit coupling", "program": "dft", "known_error": "In our tests on 11 semiconductors with no atom heavier than tellurium, r²SCAN's split-off energies were typically 5% under the measured ones (in Carrier and Wei, arXiv:cond-mat/0403409), while its gaps are usually too narrow, and its spin splittings have had only one test against measurement (Sakano et al., arXiv:1205.3005)."}, "notes": ["The bands, and so the gap, were made self-consistent with spin–orbit coupling, with no atom moved.", "Coordinates of k are in the reciprocal axes of the conventional cell.", "The remaining notes are on the crystal's structure and ground state.", "The gap in r²SCAN is typically 20 to 30% too narrow, by our tests."], "values": {"r²SCAN_gap_without_the_coupling_eV": 2.03, "r²SCAN_gap_with_the_coupling_eV": 1.95, "valence_top_at": "near k = (0.5, 0.42, 0.03)", "conduction_bottom_at": "near k = (0.5, 0.5, 0.44)", "valence_spin_splitting_meV": 15, "valence_spin_splitting_coefficient_α_eV_Å": 0.11, "conduction_spin_splitting_meV": 180}, "structure": {"cell": {"a": 7.387, "c": 6.871}, "sites": [["Na", "2a", 0, 0, 0], ["Na", "2c", 0, 0.5, 0.25], ["Ge", "2b", 0, 0, 0.5], ["Te", "2d", 0, 0.5, 0.75], ["S", "8g", 0.1663, 0.1754, 0.6965]], "relaxed_in": "r²SCAN", "starting_structure": "a calculated one from the Alexandria database"}, "ground_state": {"method": "r²SCAN", "program": "dft", "energy_above_hull_meV_per_atom": 65, "magnetic_order": "none"}, "notes_on_the_results": {"notes": ["Without the coupling, neither edge is a threefold level that lies clear of the other bands, so no split-off energy is given.", "Spins at the valence edge: the band's two branches lie 15 meV apart. The edge lies 0.075 Å⁻¹ from the zone-boundary point k = (0.5, 0.5, 0), where time reversal makes them meet, and 2.6 meV higher than the band there. Near that point they part by 2αk, with a linear coefficient α of 0.11 eV Å roughly along [0 1 0] and next to nothing across it. The spins keep mostly to one axis, roughly along [1 −1 0]. Their component along it makes up 100% of their squared length, with each direction of k weighted by its splitting squared. The points that are equivalent to it, or nearly, have other axes, and over them all the share is 50%. Rashba's pattern makes up 23% of the spins' squared length, with the same weights.", "Spins at the conduction edge: the band's two branches lie 181 meV apart, with their spins along [0 0 1]. The edge is a valley away from the k-points at which time reversal makes them meet, so it has no linear coefficient. Of such points the band comes nearest to the edge at the zone-boundary point k = (1, 0, 0), 50 meV higher, near which its branches part by 2αk, with α of 0.10 eV Å across [0 0 1] and next to nothing along it."]}, "run_times": {"this_property": ["r²SCAN+SOC single point with band energies (8 atoms, 45 k-points, with a search for the band edges over many further k-points): 25 s on 16 vCPUs (Intel Xeon)."]}}